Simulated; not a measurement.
{"formula": "Cs5BiMo4O16", "space_group": "C2/c", "property": "point defect", "of": {"defect": "Mo on Bi's site"}, "method": {"name": "r²SCAN supercell at one k-point, searched from several starting structures in PBEsol, relaxed in VASP, given its energies by single points in our DFT code, corrected for its size, and set against HSE06's band edges", "program": "VASP 6.6.1 for the supercells' structures, with our DFT code for their energies, our DFT code for the band edges and the permittivity, and pydefect 0.10.1 for the correction", "known_error": "This sort of defect wasn't checked systematically, but donors' levels deeper than 0.1 eV were 0.4 eV from measured ones on average, and anion vacancies' 0.6 eV; formation energies were 0.5 eV off for Schottky and Frenkel pairs, nearly all in halides, and a like calculation of neutral oxygen vacancies was 0.8 eV off. All those tests but the oxygen vacancies' had VASP's energies for the supercells, and not our DFT code's. The cells weren't relaxed again in our DFT code, which would usually change the energies only slightly. A capture's relaxation and emission peak are more sensitive to that."}, "notes": ["Charges from +3 to −1 were calculated, in a supercell of 104 atoms whose images lie 11.0 Å apart. There, at one mean-value k-point, away from Γ, VASP relaxed 21 defect structures with PBEsol, and then, with r²SCAN, the best at each charge that the defect held. A relaxation stops, often at its first step in the second functional, once it is predicted to gain under 4 meV more in the first or 8 meV in the second, and that gain is counted. One that runs out of steps may have up to 50 meV left. The size correction (after Kumagai and Oba) uses a static permittivity of 7.6 to 14.1 by axis.", "Where Mo has a partly filled d or f shell, its levels are less sure, since r²SCAN misplaces such a shell.", "Each charge's spin was chosen at a k-point that splits degenerate levels, and in PBEsol unless another came close there, so a higher one may be the true one. Only the nearest neighbours are listed, so longer bonds may be left out. In such a compound of Bi and Mo, HSE06's gap may be too wide as well as too narrow, and the levels' depths err with it. The edges' error also passes into the formation energies of charged states, and of those with a shallow or localised carrier.", "The remaining notes are on the crystal's structure and ground state.", "With spin–orbit coupling a gap in r²SCAN is usually too narrow, so it needn't be nearer the real one than the gap without."], "caution": "The crystal's structure or ground state is in some doubt; see the notes after the results.", "structure": {"cell": {"a": 8.393, "b": 25.449, "c": 10.475, "beta": 109.98}, "sites": [["Cs", "4e", 0, 0.0606, 0.25], ["Cs", "8f", 0.1106, 0.4405, 0.9434], ["Cs", "8f", 0.121, 0.1879, 0.948], ["Bi", "4e", 0, 0.3043, 0.25], ["Mo", "8f", 0.2094, 0.3122, 0.6386], ["Mo", "8f", 0.2247, 0.0725, 0.6468], ["O", "8f", 0.0027, 0.0753, 0.5799], ["O", "8f", 0.0268, 0.31, 0.4829], ["O", "8f", 0.1084, 0.1792, 0.4024], ["O", "8f", 0.1918, 0.363, 0.7453], ["O", "8f", 0.1893, 0.3658, 0.2648], ["O", "8f", 0.1996, 0.4388, 0.4862], ["O", "8f", 0.2119, 0.4809, 0.2419], ["O", "8f", 0.2284, 0.2511, 0.727]], "relaxed_in": "r²SCAN", "starting_structure": "a calculated one from the Materials Project"}, "values": {"host_band_gap_eV": 4.87, "stable_charges": [3, 2, 1, 0], "transition_levels": [{"charges": "+3/+2", "above_valence_band_eV": 1.12, "below_conduction_band_eV": 3.75}, {"charges": "+2/+1", "above_valence_band_eV": 1.89, "below_conduction_band_eV": 2.98}, {"charges": "+1/0", "above_valence_band_eV": 2.7, "below_conduction_band_eV": 2.17}], "formation_energy_with_fermi_level_at_valence_band_top_eV": {"+3": -4.92, "+2": -3.8, "+1": -1.91, "0": 0.79}, "formation_energy_with_fermi_level_in_mid_gap_eV": 0.53, "growth_for_these_energies": {"favours_the_defect": "most", "chemical_potentials_from_elements_at_0_K_eV": {"Mo": -1.54, "Bi": -0.25}, "in_equilibrium_with": ["solid Cs₂MoO₄ from the Materials Project", "solid MoO₂ from the Materials Project", "solid Cs₂Mo₂O₇"]}, "opposite_growth": {"chemical_potentials_from_elements_at_0_K_eV": {"Mo": -5.78, "Bi": -1.66}, "in_equilibrium_with": ["O₂ gas at 1000 K and 1 bar", "solid Cs₂MoO₄ from the Materials Project", "solid Bi₂MoO₆ from the Materials Project"], "adds_to_formation_energy_eV": 2.82}, "unpaired_electrons": {"+3": 0, "+2": 1, "+1": 2, "0": 3}, "capture_of_a_carrier": {"charge_before": 0, "captures": "hole", "zero_phonon_line_eV": 2.7, "relaxation_energy_eV": null, "mean_phonon_energy_meV": null, "huang_rhys_factor": null, "classical_barrier_to_nonradiative_capture_eV": null, "emission_peak_if_radiative_eV": null, "emission_width_at_300_K_eV": null}}, "ground_state": {"method": "r²SCAN", "program": "our DFT code", "energy_above_hull_meV_per_atom": 0, "magnetic_order": "none"}, "notes_on_the_results": {"notes": ["Aligned by the mean electrostatic potential, HSE06's valence-band top lies 0.55 eV below r²SCAN's, and its conduction-band bottom 0.30 eV above r²SCAN's, whose gap is 4.03 eV with the supercell's settings. These values leave out spin–orbit coupling, which narrows the ground state's gap by 0.45 eV. Unless it is said below, a deep level stays put while those edges move, so its depth changes by that edge's shift.", "The formation energies and levels are from single points in our DFT code with r²SCAN, at the same k-point, on the structures that VASP relaxed: the perfect cell's and the defect's at charges of +3, +2, +1 and 0. The elements' energies are our DFT code's too, as the chemical potentials are. The structures, the spins, the orbitals that decide which states count and the relaxation that follows a capture are VASP's. So are r²SCAN's own gap and band edges above, and the energy by which the perfect crystal traps a carrier, which therefore compares only roughly with the energies here. Any other structure's energy is VASP's, plus the two codes' difference at the nearest of those charges.", "At a charge of +3, it has 6 O at 1.88 to 1.94 Å, where Bi had 6 O at 2.20 to 2.62 Å, and 2 O atoms have moved 0.8 to 0.9 Å towards the defect's site. At a charge of +2, with one unpaired electron and 78% of the atoms' spin on one Mo, it has 6 O at 1.88 to 2.03 Å, where Bi had 6 O at 2.20 to 2.62 Å, and 2 O atoms have moved 0.8 Å towards the defect's site. At a charge of +1, with two unpaired electrons and 84% of the atoms' spin on one Mo, it has 6 O at 1.96 to 2.08 Å, where Bi had 6 O at 2.20 to 2.62 Å, and 2 O atoms have moved 0.7 to 0.8 Å towards the defect's site. At a charge of 0, with three unpaired electrons and 84% of the atoms' spin on one Mo, it has 6 O at 2.05 to 2.11 Å, where Bi had 6 O at 2.20 to 2.62 Å.", "At a charge of 0 the defect can capture a hole from the valence-band top, which frees 2.70 eV. The energy that the atoms then give to phonons is too sensitive to the small forces that were left on the initial structure, so it isn't given, and nor is what follows from it. Any error in HSE06's gap passes into these energies. Transitions within Mo's own d or f shells weren't calculated. The hole is taken from its band's edge, though by this method it first traps itself in this crystal, by 0.84 eV, which would lower the zero-phonon line by as much.", "O₂ is taken as no richer than at 1000 K and 1 bar, and all else is at 0 K. With the Fermi level less than 1.91 eV above the valence-band top its energy is below zero, so it would form until it had pushed the Fermi level back.", "The remaining notes are on the crystal's structure and ground state.", "The ground state's band edges weren't searched for again with spin–orbit coupling, so its gap with that may be too wide.", "Without spin–orbit coupling, a wide gap in r²SCAN of an oxide of Bi is typically within about 10% of the measured edge of absorption."]}, "run_times": {"this_property": ["Our DFT code, r²SCAN single point (52 atoms, 10 k-points): 12 s on 16 vCPUs (AMD EPYC).", "Our DFT code, HSE06 single point with band energies (52 atoms, 6 k-points, bands at 1 k-point): 6.3 min on 32 vCPUs (Intel Xeon).", "Our DFT code, r²SCAN single point with band energies (52 atoms, 20 k-points, bands at 4 k-points): 53 s on 16 vCPUs (Intel Xeon).", "Our DFT code, r²SCAN DFPT Γ-point phonons, permittivity and Born charges with their ground state (52 atoms, 10 k-points, further k-points of its own for the field's response): 4.5 min on 16 vCPUs (AMD EPYC).", "pydefect, finite-size charge corrections, 24 runs: 2 to 3 s each on 4 vCPUs, summing to 56 s.", "Our DFT code, r²SCAN single point, 5 runs (104 atoms, 1 k-point): from 75 s (charged cell) to 3.3 min (spin-polarised, charged cell) on 4 vCPUs (Intel Xeon), summing to 12 min.", "Its runs, timed or not, include those on the perfect crystal, and any on an element, but not those behind its hull of competing phases."]}}